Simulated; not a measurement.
{"formula": "Lu5Au2Te2", "space_group": "Cmce", "property": "plasma frequency and Fermi velocity", "method": {"name": "r²SCAN+rVV10", "program": "The DFT code and BoltzTraP2 26.3.1", "known_error": "In our tests on 28 metals, its plasma frequencies missed the measured ones by 13% in the median and were mostly too high, most of all in the magnets Fe and FeSn, at 1.7 and 2.6 times the measured."}, "notes": ["BoltzTraP2 interpolated the bands from 538 irreducible k-points. The sums over the Fermi surface are at 300 K, without spin–orbit coupling. The plasma frequency is Drude's, unscreened. All electrons are taken to have one mean free path λ, which isn't calculated. Correlations that make electrons heavier are left out."], "structure": {"cell": {"a": 15.061, "b": 7.745, "c": 7.729}, "sites": [["Lu", "4a", 0, 0, 0], ["Lu", "16g", 0.1215, 0.1614, 0.3399], ["Au", "8f", 0, 0.1373, 0.6352], ["Te", "8d", 0.208, 0, 0]], "relaxed_in": "r²SCAN+rVV10", "starting_structure": "a measured one from the Crystallography Open Database"}, "values": {"plasma_frequency_eV": 1.6, "rms_fermi_velocity_1e5_m_per_s": 1.83, "resistivity_times_mean_free_path_1e-16_ohm_m2": 38.5, "lowest_plasma_frequency_eV": 0.95, "highest_plasma_frequency_eV": 1.95, "resistivity_times_mean_free_path_along_best_axis_1e-16_ohm_m2": 26.5, "resistivity_times_mean_free_path_along_worst_axis_1e-16_ohm_m2": 95.0}, "ground_state": {"method": "r²SCAN+rVV10", "program": "dft", "energy_above_hull_meV_per_atom": 0, "magnetic_order": "none"}, "notes_on_the_results": {"notes": ["The plasma frequency is 1.95 eV along c, 1.72 along b and 0.95 along a, with a root mean square of 1.60. On their own k-mesh, these sums have 0.73 states per eV and atom at the Fermi level.", "The resistivity times λ is 26.5 × 10⁻¹⁶ Ω m² along c, 33.8 along b and 95.0 along a, with a harmonic mean of 38.5."]}, "run_times": {"this_property": ["r²SCAN+rVV10 single point with band energies, 7 runs (18 atoms, 96 k-points): from 20 s (bands at 39 k-points) to 2.0 min (bands at 320 k-points) on 16 vCPUs (AMD EPYC), summing to 8.8 min.", "BoltzTraP2, band interpolation and Boltzmann transport, 4 runs (18 atoms): from 2 s (9 bands, 230 irreducible k-points) to 4 s (9 bands, 83 irreducible k-points) on 4 vCPUs (AMD EPYC), summing to 12 s.", "Together these used 2.3 vCPU-hours."]}}